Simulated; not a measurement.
{"material": "amorphous Sb₃₂Se₆₈", "family": "selector and phase-change alloys", "design": {"base": "Se", "second": "Sb", "second_percent": 32, "third": null, "third_percent": 0, "fourth": null, "fourth_percent": 0}, "nominal_atomic_percent": {"Sb": 32.0, "Se": 68.0}, "method": "One cell of this glass. A learned potential (a NEP) made a melt of about 100 atoms at 1400 K. The DFT code then cooled it on r²SCAN+rVV10's own forces, from 1200 to 300 K at 14 K/ps under 0.3 GPa, at Γ, with large-core PAW datasets, a cutoff of 300 eV, a smearing of 0.15 eV, steps of 10 fs and a loose convergence of the electrons. It then relaxed the atoms and the volume at 0 K, with its usual datasets. One cell's values scatter about the glass's. The load was chosen to bring six trial glasses near their measured densities when a learned potential cooled them. So fast a quench leaves more disorder than a real glass has, and the composition may really crystallise or unmix. The DFT code calculated the cells in r²SCAN+rVV10 at Γ, without spin. A cell counts as relaxed if no force is over 0.15 eV/Å. A learned potential proposes how the ions follow a strain or a field, and directions in which it slides are pinned. That can leave one cell's modulus a fifth too high. The moduli are Voigt's averages, an upper bound. Neighbours are counted within 0.4 Å of the sum of their covalent radii but not across four-membered rings, and their means are over the atoms. The mean bond length averages each kind of bond's median. The formation energy is from the elements' crystals, in the same build and at the same cutoff but on their own k-meshes, with no correction. The electrons' responses are plain r²SCAN's. ε∞ and the Born charges are by perturbation theory, on a shifted 2×2×2 mesh. The spectrum is the DFT code's, of independent electrons on a 2×2×2 mesh, with the empty bands raised by HSE06's shift. Tauc's line is fitted where α is 100,000 to 400,000 per cm. The index is at 1550 nm, from that spectrum alone. The index leaves out the defects' absorption, below the Tauc gap or under 0.25 eV in r²SCAN. From that cut up to the foot of the range of Tauc's fit, or to 0.2 eV above the cut if that is higher, ε₂ is capped by a curve of Tauc's form, (1 − cut/E)², which is scaled to meet the spectrum there, so that ε₂ falls to zero with no step. That shape is a choice. The cut, and the share of ε₂ that the cap keeps, are the whole glass's. A nearly gapless cell's index can be a fifth from the others'.", "check_against_measurements": "None of these values has been checked against measurements.", "atoms_in_the_cell": {"Sb": 32, "Se": 68}, "density_g_per_cm3": 4.888, "youngs_modulus_gpa": null, "mean_coordination": 2.34, "mean_bond_length_angstrom": 2.57, "formation_energy_ev_per_atom": -0.13, "static_dielectric_constant": 15.257, "refractive_index": 2.925, "tauc_gap_ev": 1.535, "bulk_modulus_gpa": null, "shear_modulus_gpa": null, "electronic_dielectric_constant": 8.656, "hse06_gap_between_levels_at_gamma_ev": 1.734, "failures": [], "structure_relaxed_by_dft": {"cubic_cell_side_angstrom": 14.655, "positions_angstrom": {"Sb": [[9.839, 0.967, 12.058], [2.142, 13.647, 4.23], [11.056, 12.337, 7.338], [12.948, 14.453, 9.571], [3.389, 8.063, 6.624], [4.774, 13.726, 13.909], [9.107, 10.793, 3.833], [10.994, 8.673, 9.253], [14.072, 9.252, 6.482], [0.957, 6.95, 11.097], [4.145, 1.153, 7.564], [14.1, 13.924, 1.828], [10.346, 0.019, 3.008], [0.668, 9.192, 14.481], [2.678, 4.613, 6.431], [9.851, 11.47, 11.35], [4.155, 9.942, 10.765], [4.46, 3.113, 13.284], [8.287, 2.961, 0.203], [11.312, 5.015, 7.863], [11.697, 1.421, 6.325], [0.264, 4.266, 3.682], [3.963, 3.962, 2.418], [6.136, 0.143, 10.338], [10.435, 4.012, 3.507], [8.739, 8.468, 0.906], [5.438, 11.885, 3.401], [0.888, 13.121, 13.119], [5.725, 0.826, 4.059], [7.941, 7.619, 7.15], [5.936, 4.46, 8.755], [13.846, 2.086, 13.952]], "Se": [[4.276, 9.058, 1.871], [10.345, 6.913, 6.379], [1.008, 11.276, 6.395], [11.279, 9.376, 11.765], [2.558, 13.432, 9.702], [13.854, 11.32, 13.905], [9.752, 3.265, 5.891], [12.075, 12.751, 2.921], [5.456, 7.54, 3.223], [10.893, 10.382, 5.686], [14.085, 3.35, 10.082], [9.132, 4.629, 9.285], [0.522, 12.575, 10.537], [2.664, 10.135, 5.179], [3.293, 3.943, 8.9], [7.209, 13.682, 2.807], [8.284, 13.875, 9.091], [7.362, 2.121, 11.444], [2.351, 5.824, 3.443], [10.643, 3.474, 12.187], [3.289, 5.857, 11.683], [11.711, 3.55, 14.26], [5.929, 7.872, 13.043], [12.082, 2.021, 3.02], [0.196, 0.654, 3.919], [3.909, 6.929, 13.686], [6.396, 5.638, 6.44], [9.229, 6.788, 12.669], [8.846, 11.68, 13.758], [3.108, 11.774, 13.323], [7.117, 5.781, 12.808], [1.609, 9.423, 11.308], [2.535, 3.844, 0.248], [10.377, 10.402, 0.367], [3.646, 11.565, 8.801], [12.455, 6.628, 9.658], [6.435, 12.897, 12.076], [9.81, 14.322, 5.681], [6.497, 2.216, 7.584], [0.146, 4.019, 6.295], [14.26, 7.147, 13.313], [13.464, 9.007, 1.758], [3.479, 0.827, 12.449], [7.574, 11.809, 8.29], [5.831, 2.11, 0.611], [11.024, 1.583, 8.815], [5.286, 13.909, 6.09], [0.273, 1.421, 9.08], [3.714, 0.133, 2.501], [13.281, 6.187, 4.152], [12.823, 6.76, 1.89], [1.155, 12.071, 2.381], [4.86, 8.36, 8.764], [13.0, 10.38, 8.591], [9.197, 0.57, 14.531], [0.508, 3.475, 12.156], [13.298, 13.617, 6.976], [10.248, 6.506, 0.138], [12.699, 0.284, 12.556], [7.85, 10.253, 10.117], [6.836, 10.475, 5.093], [3.238, 2.25, 5.385], [5.916, 5.674, 1.902], [1.12, 7.662, 7.749], [8.39, 6.84, 9.6], [5.921, 10.616, 1.157], [9.559, 8.292, 3.359], [8.28, 2.789, 2.811]]}}, "notes_on_the_results": {"why_null": "Values of youngs_modulus_gpa, bulk_modulus_gpa and shear_modulus_gpa that aren't known to be sound are left out."}, "run_times": ["melt and quench on a learned NEP in LAMMPS, and an anneal on PET-MAD-S 1.6, of which only 4 hot melts are used here, 6 runs (100 atoms): 782 to 1,170 s each on 4 vCPUs (AMD EPYC, Intel Xeon).", "r²SCAN+rVV10 dynamics in the DFT code, for one of a quench's four stages, 16 runs (100 atoms): 2,436 to 10,762 s each on 16 vCPUs (AMD EPYC, Intel Xeon).", "r²SCAN+rVV10 relaxation, 4 runs (100 atoms): 344 to 625 s each on 8 vCPUs (Intel Xeon).", "r²SCAN+rVV10 elastic constants in the DFT code, with the ions' moves proposed by the learned potential PET-MAD-S 1.6, 4 runs (100 atoms): 198 to 480 s each on 16 vCPUs (AMD EPYC, Intel Xeon).", "r²SCAN optical spectrum and HSE06 levels in the DFT code, 4 runs (100 atoms): 107 to 458 s each on 16 vCPUs (AMD EPYC, Intel Xeon).", "r²SCAN response to a field in the DFT code, 4 runs (100 atoms): 529 to 1,059 s each on 16 vCPUs (Intel Xeon).", "r²SCAN+rVV10 force constants in the DFT code, along moves proposed by the learned potential PET-MAD-S 1.6, 4 runs (100 atoms): 186 to 278 s each on 16 vCPUs (AMD EPYC, Intel Xeon)."]}